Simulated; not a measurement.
{"formula": "K2CeReO6", "space_group": "P4mm", "property": "relaxed structure and formation energy", "method": {"name": "r²SCAN+U (U = 1 eV on Ce)", "program": "dft", "known_error": "On oxides and halides of Ce and uranium in our tests, it missed measured formation enthalpies by 0.04 eV per atom on average."}, "notes": ["A learned potential took the relaxation's first steps, and DFT finished it. No distortion of lower symmetry was looked for, except any that an order of spins or orbitals brings, so the crystal may be unstable against one.", "The values with spin–orbit coupling rest on a further run, with no atom moved and the spins started along c. All the others leave it out.", "The hull is built from a list of measured and predicted phases of these elements, in the same method. Most of those were relaxed by a learned potential and then loosely by DFT, which in a few left the potential's cell as it was.", "The energies of the metals with a U, and of O₂, F₂ and Cl₂, each have a shift that is fitted to measured formation enthalpies.", "A label such as O1 counts that element's sites, in the structure's order.", "The formation energy is relative to bcc K, Ce's fitted energy, hcp Re and O₂'s fitted energy.", "Our list of phases has no other structure of this formula, so none was compared.", "Its gap is called direct or indirect in the zone of the magnetic cell, which is twice as large as the crystal's primitive cell and folds its bands.", "Its two gaps alone don't show whether spin–orbit coupling has inverted the bands.", "The formation energy isn't corrected for spin–orbit coupling.", "In our tests on UO₂, CeO₂ and CeF₃, the gap in r²SCAN+U was about 1 to 3 eV too narrow (against the measured gaps in Chen and Kaltsoyannis, J. Phys. Chem. C 126, 11426, 2022; Lukens et al., Chemical Science, 2023; and Itoh et al., Journal of Luminescence, 2009).", "r²SCAN+U can choose the wrong magnetic order, or give one to a crystal that really has none."], "caution": "Some of these results are doubtful; see the notes after them.", "values": {"formation_energy_eV_per_atom": -2.501, "energy_above_hull_meV_per_atom": 67, "band_gap_eV": 0.11, "gap_is_direct": true, "least_direct_gap_eV": 0.11, "density_g_per_cm3": 5.5, "volume_Å3_per_atom": 15.12, "magnetic_order": "antiferromagnetic", "kind_of_order_is_decided_in_this_method": true, "net_moment_μB_per_formula_unit": 0.0, "band_gap_with_spin_orbit_eV": 0.14, "dimensions_of_bonding": 3, "is_polar": true, "nearest_neighbours_Å": {"Re–O": 1.73, "Ce–O": 2.19, "K–O": 2.89}, "neighbours": {"K": "12 O (4 at 2.89, 4 at 2.94 and 4 at 3.18 Å) [KO₁₂ cuboctahedron]", "Ce": "6 O (1 at 2.19, 1 at 2.21 and 4 at 2.32 Å) [CeO₆ octahedron]", "Re": "5 O (1 at 1.73 and 4 at 1.87 Å) [ReO₅ square pyramid]", "O1": "2 Ce at 2.19 and 2.21 Å (180° apart) and 4 K at 2.94 Å", "O2": "1 Re at 1.73 Å and 4 K at 2.94 Å", "O3": "1 Re at 1.87 Å, 1 Ce at 2.32 Å and 4 K (2 at 2.89 and 2 at 3.18 Å)"}, "shortest_distances_of_other_pairs_Å": {"K–Re": 3.54, "K–Ce": 3.58}, "lowest_mixture_of_other_formulas": [{"formula": "CeO2", "space_group": "Fm-3m", "share_of_atoms": 0.3, "formation_energy_eV_per_atom": -3.768, "structure_is_from": "the Materials Project"}, {"formula": "K3ReO5", "space_group": "P3_121", "share_of_atoms": 0.3, "formation_energy_eV_per_atom": -2.072, "structure_is_by_analogy": true}, {"formula": "K2ReO3", "space_group": "P6_3/mcm", "share_of_atoms": 0.2, "formation_energy_eV_per_atom": -1.922, "structure_is_by_analogy": true}, {"formula": "KReO4", "space_group": "I4_1/a", "share_of_atoms": 0.2, "formation_energy_eV_per_atom": -2.153, "structure_is_from": "the Materials Project"}], "energy_above_that_mixture_meV_per_atom": 67}, "structure": {"cell": {"a": 5.864, "c": 4.397}, "sites": [["K", "2c", 0.5, 0, 0], ["Ce", "1a", 0, 0, 0.4685], ["Re", "1b", 0.5, 0.5, 0.5487], ["O", "1a", 0, 0, 0.9655], ["O", "1b", 0.5, 0.5, 0.9419], ["O", "4d", 0.2795, 0.2795, 0.4557]], "relaxed_in": "r²SCAN+U (U = 1 eV on Ce)", "before_relaxation": {"source": "a calculated one from the Alexandria database", "space_group": "P4mm", "cell": {"a": 5.924, "c": 4.438}, "sites": [["K", "2c", 0.5, 0, 0], ["Ce", "1a", 0, 0, 0.4688], ["Re", "1b", 0.5, 0.5, 0.5483], ["O", "1a", 0, 0, 0.9675], ["O", "1b", 0.5, 0.5, 0.9443], ["O", "4d", 0.2782, 0.2782, 0.4599]]}}, "notes_on_the_results": {"notes": ["Through its 6 O, Ce shares corners with 2 Ce (Ce–O–Ce 180°) and 4 Re. Through its 5 O, Re shares corners with 4 Ce. That count leaves out K.", "Occupations of the f shells' natural orbitals, out of 1 for each spin, with U = 1 eV on Ce: Ce, majority 0.32, 0.13, 0.06 × 2, 0.03, 0.02, 0.00 and minority 0.12, 0.07, 0.06, 0.05, 0.03, 0.02, 0.00.", "The electrons with a U may settle in several states, and this is the lowest that a search found in this cell. The orbitals with a U have less symmetry than the starting structure, and the atoms were free to follow."]}, "run_times": {"relaxation_and_ground_state": ["The learned potential PET-MAD, first guess at the structure, which DFT may not use (10 atoms): 15 s on 4 vCPUs (AMD EPYC).", "r²SCAN+U single point, 13 runs: from 25 s (10 atoms, 128 k-points, light settings) to 2.0 min (20 atoms, 4×4×4 k-mesh, spin-polarised, light settings) on 4 vCPUs (Intel Xeon), summing to 17 min.", "r²SCAN+U single point, 2 runs (20 atoms, 64 k-points, spin-polarised, light settings): 39 to 75 s each on 16 vCPUs (Intel Xeon).", "r²SCAN+U search for the lowest filling of the orbitals, 2 runs (spin-polarised, light settings): 27 s (20 atoms, 8 k-points) and 2.2 min (10 atoms, 16 k-points) on 4 vCPUs (Intel Xeon).", "r²SCAN+U relaxation, 10 runs: from 1.8 min (10 atoms, 250 k-points, 11 steps) to 15 min (20 atoms, 288 k-points, spin-polarised, 2 steps) on 16 vCPUs (Intel Xeon), summing to 63 min.", "r²SCAN+U single point with band energies, 3 runs (20 atoms, spin-polarised): from 32 s (54 k-points, bands at 15 k-points) to 2.0 min (288 k-points, bands at 113 k-points) on 16 vCPUs (Intel Xeon), summing to 4.6 min.", "r²SCAN+U+SOC single point with band energies, 2 runs (20 atoms, 54 k-points): 4.7 min (bands at 15 k-points) and 17 min (with a search for the band edges over many further k-points) on 16 vCPUs (Intel Xeon).", "Together these used 25 vCPU-hours."]}}